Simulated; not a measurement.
{"formula": "RbTlSb", "space_group": "C2/m", "property": "orbital make-up of the electronic states", "method": {"name": "r²SCAN+rVV10, with Löwdin's projections of the states", "program": "our DFT code", "known_error": "In our tests on 61 crystals, our DFT code and VASP agreed within 0.05 eV on a centre and 1 point on a share nine times in ten, but another choice of orbitals often changes a share by 10 to 60% of itself, and typically moves a centre by 0.1 eV, or by 0.3 for an early metal's d and 0.7 for a metal's p."}, "notes": ["Our DFT code projects the states on free atoms' orbitals, made orthogonal by Löwdin's method, and our own script averages over energy, so counts and shares are approximate.", "A shell's centre is the mean energy of the middle 80% of its filled states, over all its element's atoms, and its marks are the means around their 10% and 90% points. Its count includes its share of the bonds, so a formally empty shell has one too.", "Energies are from the Fermi level, and states are counted down to −17 eV. A shell may have gaps between its marks, so its centre is a mean and needn't be a level. Weight in a distant band can pull a mark far out, and the centre too.", "Densities of states are of both spins, and are converged to about 5%, except beside narrow peaks and in dips. Those at the Fermi level are averaged over about 0.1 eV, so beside a steep edge they take in its tail.", "The empty d shell of Rb isn't projected on, though those of Ca, Sr and Ba are. So the other atoms' figures take in part of that weight, and can read up to about a fifth higher than they would beside one of those three.", "The rest of the states lies in shells that aren't named, such as most elements' outer s, or in no orbital, as between the atoms. Most metals' empty p shells aren't projected on, so their neighbours' counts and shares take in part of that weight.", "These states are calculated without spin–orbit coupling, which would split Rb 4p, Sb 5p and Tl 6p."], "values": {"filled_shells": {"Rb 4p": {"electrons_per_atom": 6.0, "centre_eV": -12.34, "lower_mark_eV": -12.5, "upper_mark_eV": -12.0}, "Tl 6s": {"electrons_per_atom": 1.7, "centre_eV": -5.89, "lower_mark_eV": -8.1, "upper_mark_eV": -2.0}, "Tl 6p": {"electrons_per_atom": 1.6, "centre_eV": null, "lower_mark_eV": null, "upper_mark_eV": -0.7}, "Sb 5s": {"electrons_per_atom": 1.6, "centre_eV": -8.87, "lower_mark_eV": -10.7, "upper_mark_eV": -5.4}, "Sb 5p": {"electrons_per_atom": 3.7, "centre_eV": -2.12, "lower_mark_eV": -5.9, "upper_mark_eV": -0.6}}, "states_at_the_fermi_level_per_eV_per_atom": 0.16, "mean_states_per_eV_per_atom_in_ranges_from_the_fermi_level": {"−1.5 to 0 eV": 0.48, "−0.3 to 0 eV": 0.3, "0 to 0.3 eV": 0.17, "0 to 1.5 eV": 0.27}, "shares_at_the_fermi_level_percent": {"Sb 5p": 47, "Tl 6p": 28, "Sb 5s": 9, "Tl 6s": 7, "the rest": 9}, "states_at_the_fermi_level_per_eV_per_atom_of_its_element": {"Tl 6s": 0.032, "Tl 6p": 0.14, "Sb 5s": 0.044, "Sb 5p": 0.23}}, "structure": {"cell": {"a": 12.744, "b": 5.14, "c": 8.587, "beta": 129.01}, "sites": [["Rb", "4i", 0.0635, 0, 0.3252], ["Tl", "4i", 0.3231, 0, 0.2233], ["Sb", "4i", 0.3521, 0, 0.8784]], "relaxed_in": "r²SCAN+rVV10", "starting_structure": "a calculated one from the Alexandria database"}, "ground_state": {"method": "r²SCAN+rVV10", "program": "our DFT code", "energy_above_hull_meV_per_atom": 20, "magnetic_order": "none"}, "notes_on_the_results": {"notes": ["Part of Tl 6p lies far down, among the s bands, which pull its lower mark down to −9.6 eV, and can pull its centre too, which comes out at −2.74 eV, so neither is given as a value.", "Within 1.5 eV of the Fermi level the density of states, per eV and atom and averaged over about 0.1 eV, is highest (0.66) at the lower end of that range. Within 1.5 eV of the Fermi level it is lowest (0.15) at +0.05 eV."]}, "run_times": {"this_property": ["Our DFT code, r²SCAN+rVV10 single point with density of states (6 atoms, 8×8×8 k-mesh, 15×15×15 k-mesh for the density of states): 33 s on 16 vCPUs (AMD EPYC)."]}}